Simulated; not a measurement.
{"formula": "Li4CoO4", "space_group": "P-1", "property": "orbital make-up of the electronic states", "method": {"name": "r²SCAN+U (U = 2.3 eV on Co), with Löwdin's projections of the states", "program": "our DFT code", "known_error": "In our tests on eleven compounds of Cr to Ni, VASP's U, which acts on other orbitals than our DFT code's, gave the d states 1 to 9 points more of the valence edge, in one made the lowest empty state another band's, and moved the d states' centre up by up to 0.4 eV and the anion's p down by up to 0.6 in the five where those were compared, while another choice of orbitals often changes a share by 10 to 60% of itself."}, "notes": ["Our DFT code projects the states on free atoms' orbitals, made orthogonal by Löwdin's method, and our own script averages over energy, so counts and shares are approximate.", "A shell's centre is the mean energy of the middle 80% of its filled states, over all its element's atoms, and its marks are the means around their 10% and 90% points. Its count includes its share of the bonds, so a formally empty shell has one too.", "What a shell has below the lowest energy that is counted, as in the 2s bands of N, O and F, is left out, so its count can be short.", "Energies are from the valence-band top, and states are counted down to −12 eV. A shell may have gaps between its marks, so its centre is a mean and needn't be a level. Weight in a distant band can pull a mark far out, and the centre too.", "The U lowers the filled states of the shell that it acts on and raises the empty ones, so these figures depend on its size.", "The shares of the highest filled and the lowest empty state are means over any states that are degenerate with them. Those within 0.3 eV can differ, since a flatter band nearby can outweigh that state.", "The rest of the states lies in shells that aren't named, such as most elements' outer s, or in no orbital, as between the atoms. Most metals' empty p shells aren't projected on, so their neighbours' counts and shares take in part of that weight.", "The remaining notes are on the crystal's structure and ground state.", "In our tests on oxides, the gap in r²SCAN with a U missed measured ones by 0.5 eV on average, and was about as often too wide as too narrow.", "r²SCAN+U can choose the wrong magnetic order, or give one to a crystal that really has none."], "values": {"filled_shells": {"Co 3d": {"electrons_per_atom": 6.7, "centre_eV": -5.11, "lower_mark_eV": -6.6, "upper_mark_eV": -1.3}, "O 2p": {"electrons_per_atom": 5.2, "centre_eV": -2.03, "lower_mark_eV": -4.1, "upper_mark_eV": -0.4}}, "shares_within_0.3_eV_of_the_valence_band_top_percent": {"O 2p": 84, "Co 3d": 13, "the rest": 2}, "shares_within_0.3_eV_of_the_conduction_band_bottom_percent": {"Co 3d": 69, "O 2p": 29, "the rest": 3}, "shares_of_the_highest_filled_state_percent": {"O 2p": 83, "Co 3d": 15, "the rest": 2}, "shares_of_the_lowest_empty_state_percent": {"Co 3d": 72, "O 2p": 25, "the rest": 3}}, "structure": {"cell": {"a": 5.106, "b": 5.131, "c": 7.628, "alpha": 70.86, "beta": 82.96, "gamma": 68.38}, "sites": [["Li", "2i", 0.2203, 0.1104, 0.2067], ["Li", "2i", 0.2368, 0.9875, 0.5657], ["Li", "2i", 0.2451, 0.5785, 0.4144], ["Li", "2i", 0.2569, 0.7419, 0.9958], ["Co", "2i", 0.2208, 0.3375, 0.7697], ["O", "2i", 0.0033, 0.1178, 0.8064], ["O", "2i", 0.0171, 0.6937, 0.6227], ["O", "2i", 0.3394, 0.3428, 0.9764], ["O", "2i", 0.4926, 0.1991, 0.6129]], "relaxed_in": "r²SCAN+U (U = 2.3 eV on Co)", "starting_structure": "a calculated one from the Open Quantum Materials Database"}, "ground_state": {"method": "r²SCAN+U", "program": "our DFT code", "energy_above_hull_meV_per_atom": 54, "magnetic_order": "antiferromagnetic", "kind_of_order_is_decided_in_this_method": false}, "run_times": {"this_property": ["Our DFT code, r²SCAN+U single point with density of states (36 atoms, 60 k-points, 528-point k-mesh for the density of states, spin-polarised): 6.3 min on 16 vCPUs (Intel Xeon)."]}}